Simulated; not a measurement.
{"formula": "ScVO4", "space_group": "I4_1/amd", "property": "relaxed structure and formation energy", "method": {"name": "r²SCAN", "program": "dft", "known_error": "On oxides and halides in our tests, it missed measured formation enthalpies by 0.07 eV per atom and volumes by 1% on average. Its competing phases and elements may have used one too. Put on one zero, their energies agreed within 0.13 meV per atom in nine of ten, but about one magnetic run in fifty ended in another state."}, "notes": ["A learned potential took the relaxation's first steps, and DFT finished it. No distortion of lower symmetry was looked for, except any that an order of spins or orbitals brings, so the crystal may be unstable against one.", "The hull is built from a list of measured and predicted phases of these elements, in the same method. Most of those were relaxed by a learned potential and then loosely by DFT, which in a few left the potential's cell as it was.", "In our tests the cohesive energies of 22 transition metals missed by 0.4 eV per atom on average, and a compound carries its elements' errors in proportion.", "The formation energy is relative to hcp Sc (ferromagnetic in r²SCAN, unlike the real metal; the moments lower that metal by about 40 meV per Sc atom), bcc V and O₂ molecules.", "In our tests on thirteen oxides of pentavalent V, the gap in r²SCAN was from 13% narrower than the measured one to 30% wider, and more often wider."], "values": {"formation_energy_eV_per_atom": -3.138, "energy_above_hull_meV_per_atom": 0, "cohesive_energy_eV_per_atom": 6.48, "band_gap_eV": 3.02, "gap_is_direct": true, "least_direct_gap_eV": 3.02, "density_g_per_cm3": 3.78, "volume_Å3_per_atom": 11.72, "magnetic_order": "none", "dimensions_of_bonding": 3, "is_polar": false, "nearest_neighbours_Å": {"V–O": 1.7, "Sc–O": 2.13}, "neighbours": {"Sc": "8 O (4 at 2.13 and 4 at 2.36 Å)", "V": "4 O at 1.70 Å [VO₄ tetrahedron, angles 100 to 114°]", "O": "1 V at 1.70 Å and 2 Sc at 2.13 and 2.36 Å"}, "shortest_distances_of_other_pairs_Å": {"Sc–V": 3.06, "Sc–Sc": 3.72, "V–V": 3.72}, "lowest_mixture_of_other_formulas": [{"formula": "ScV3O9", "space_group": "C2/c", "share_of_atoms": 0.722, "formation_energy_eV_per_atom": -2.786, "structure_is_from": "Alexandria"}, {"formula": "Sc2O3", "space_group": "Ia-3", "share_of_atoms": 0.278, "formation_energy_eV_per_atom": -3.857, "structure_is_from": "the Materials Project"}], "energy_above_that_mixture_meV_per_atom": -55}, "measured": ["Measured at an unlisted temperature: a = 6.788 Å and c = 6.139 Å (Crystal Growth & Design, 2010; COD 4501809). The relaxed volume is 0.6% smaller. In the measured cell, the relaxed fractional coordinates put every atom within 0.01 Å of its measured place.", "The measured bulk modulus is 178 ± 9 GPa, compressed in silicone oil, at room temperature, by x-ray diffraction under pressure, on a powder (Errandonea et al., arXiv:0905.1206, 2009).", "The measured pressure of the first change of structure is 8.7 GPa, to the scheelite type, at room temperature, by x-ray diffraction, on a powder (Errandonea et al., arXiv:0905.1206, 2009).", "Measured: density 3600 kg/m³.", "Measured: density 3600 kg/m³, or 3.6 g/cm³.", "Measured: optical gap 3.49 eV (77 K, lowest band of the luminescence excitation spectrum).", "Measured: volume 11.72 Å³/atom (diffraction).", "Measured: volume 11.79 Å³/atom (296 K, diffraction)."], "structure": {"origin_choice": 2, "cell": {"a": 6.781, "c": 6.116}, "sites": [["Sc", "4a", 0, 0.75, 0.125], ["V", "4b", 0, 0.25, 0.375], ["O", "16h", 0, 0.0571, 0.197]], "relaxed_in": "r²SCAN", "before_relaxation": {"source": "a measured one from the Crystallography Open Database", "space_group": "I4_1/amd", "origin_choice": 2, "cell": {"a": 6.788, "c": 6.139}, "sites": [["Sc", "4a", 0, 0.75, 0.125], ["V", "4b", 0, 0.25, 0.375], ["O", "16h", 0, 0.0571, 0.1962]]}}, "notes_on_the_results": {"notes": ["Through its 8 O, Sc shares edges with 4 Sc and 2 V, and corners with 4 V. Through its 4 O, V shares edges with 2 Sc, and corners with 4 Sc.", "Another structure of this formula, one from the Materials Project in space group I4_1/a, lies 24 meV per atom above the crystal.", "The relaxed crystal is itself among the listed phases, one from the Materials Project, and the Materials Project or the COD lists a sample in its space group.", "No moments survive from a start with parallel spins.", "The band gap is direct, at Γ."]}, "run_times": {"relaxation_and_ground_state": ["r²SCAN single point, 2 runs (12 atoms): 6 s (4×4×4 k-mesh, spin-polarised) and 9 s (256 k-points) on 4 vCPUs.", "r²SCAN relaxation (12 atoms, 4×4×4 k-mesh, 6 steps): 10 s on 4 vCPUs (Intel Xeon Platinum 8259CL).", "r²SCAN single point with band energies, 2 runs (12 atoms, 4×4×4 k-mesh): 7 s (bands at 50 k-points) and 10 s (bands at 3 k-points) on 4 vCPUs.", "Together these used 2.8 vCPU-minutes."]}}